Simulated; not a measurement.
{"formula": "Ra2MnThO6", "space_group": "Fm-3m", "property": "band gap", "method": {"name": "HSE06, without phonons or spin–orbit coupling, but for the values that name the coupling", "program": "dft", "known_error": "In our tests on 44 magnetic insulators of 3d metals, HSE06 missed the measured gap, mostly an edge of absorption, by 0.7 eV on average, and was usually too wide."}, "notes": ["Whether the gap is direct is judged in the zone of the magnetic cell, which is twice as large as the crystal's primitive cell and folds its bands.", "Excitations within a partly filled d shell can absorb light far below this gap.", "That is with the moments along c, and is only an estimate, since a magnet's band edges may be other states in the two methods.", "The remaining notes are on the crystal's structure and ground state.", "Nearly all the compounds of Ra from which the hull is built are copies of like elements' compounds, so a missing competing phase is likelier than usual.", "r²SCAN+U can choose the wrong magnetic order, or give one to a crystal that really has none."], "values": {"band_gap_eV": 3.76, "gap_type": "indirect", "least_direct_gap_eV": 3.84, "band_gap_with_spin_orbit_eV": 3.58, "sizes_of_the_largest_moments_within_atomic_spheres_μB": {"Mn": 2.74}}, "structure": {"cell": {"a": 8.485}, "sites": [["Ra", "8c", 0.25, 0.25, 0.25], ["Mn", "4a", 0, 0, 0], ["Th", "4b", 0.5, 0.5, 0.5], ["O", "24e", 0.2297, 0, 0]], "relaxed_in": "r²SCAN+U (U = 1.7 eV on Mn)", "starting_structure": "a guess, made by putting other elements into another crystal's structure, with its cell estimated from like compounds, by learned potentials and a fit to DFT's volumes"}, "ground_state": {"method": "r²SCAN+U", "program": "dft", "energy_above_hull_meV_per_atom": 40, "band_gap_eV": 2.67, "band_gap_with_spin_orbit_eV": 2.49, "magnetic_order": "antiferromagnetic"}, "notes_on_the_results": {"notes": ["The gap with spin–orbit coupling is HSE06's, less the 0.18 eV that the coupling takes from the gap in r²SCAN+U on this structure."]}, "run_times": {"this_property": ["HSE06 single point with band energies (20 atoms, 25 k-points, bands at 7 k-points, spin-polarised): 40 s on 32 vCPUs (Intel Xeon)."]}}